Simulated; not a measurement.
{"formula": "MnSnO3", "space_group": "Pnma", "property": "relaxed structure and formation energy", "method": {"name": "r²SCAN+U (U = 1.7 eV on Mn)", "program": "dft", "known_error": "On oxides and halides with a U in our tests, it missed measured formation enthalpies by 0.03 eV per atom and volumes by 1% on average. Its competing phases and elements may have used any of our builds. Put on one zero, their energies agreed within 0.13 meV per atom in nine of ten, but about one magnetic run in fifty ended in another state."}, "notes": ["A learned potential took the relaxation's first steps, and DFT finished it. No distortion of lower symmetry was looked for, except any that an order of spins or orbitals brings, so the crystal may be unstable against one.", "The values with spin–orbit coupling rest on a further run, with no atom moved and the spins started along c. All the others leave it out.", "The hull is built from a list of measured and predicted phases of these elements, in the same method. Most of those were relaxed by a learned potential and then loosely by DFT, which in a few left the potential's cell as it was.", "The energies of the metals with a U, and of O₂, F₂ and Cl₂, each have a shift that is fitted to measured formation enthalpies.", "A label such as O1 counts that element's sites, in the structure's order.", "The formation energy is relative to Mn's fitted energy, grey Sn and O₂'s fitted energy.", "In our tests on oxides of divalent Mn or Ni, the gap in r²SCAN with a U was mostly too narrow, by up to 1.8 eV.", "r²SCAN+U can choose the wrong magnetic order, or give one to a crystal that really has none."], "structure": {"cell": {"a": 5.494, "b": 7.812, "c": 5.354}, "sites": [["Mn", "4c", 0.0452, 0.25, 0.4924], ["Sn", "4a", 0, 0, 0], ["O", "4c", 0.4326, 0.25, 0.6255], ["O", "8d", 0.1858, 0.5669, 0.6811]], "relaxed_in": "r²SCAN+U (U = 1.7 eV on Mn)", "before_relaxation": {"source": "a calculated one from the Open Quantum Materials Database", "space_group": "Pnma", "cell": {"a": 5.544, "b": 7.823, "c": 5.368}, "sites": [["Mn", "4c", 0.0514, 0.25, 0.4886], ["Sn", "4a", 0, 0, 0], ["O", "4c", 0.4292, 0.25, 0.6313], ["O", "8d", 0.1867, 0.5697, 0.6817]]}}, "values": {"formation_energy_eV_per_atom": -1.955, "energy_above_hull_meV_per_atom": 28, "band_gap_eV": 1.62, "gap_is_direct": false, "least_direct_gap_eV": 1.66, "density_g_per_cm3": 6.41, "volume_Å3_per_atom": 11.49, "magnetic_order": "antiferromagnetic", "kind_of_order_is_decided_in_this_method": true, "net_moment_μB_per_formula_unit": 0.0, "formation_energy_with_spin_orbit_eV_per_atom": -1.95, "band_gap_with_spin_orbit_eV": 1.63, "dimensions_of_bonding": 3, "is_polar": false, "nearest_neighbours_Å": {"Sn–O": 2.05, "Mn–O": 2.13}, "neighbours": {"Mn": "8 O (4 at 2.13 to 2.24 and 4 at 2.65 to 2.78 Å)", "Sn": "6 O (2 at 2.05, 2 at 2.06 and 2 at 2.10 Å) [SnO₆ octahedron, angles 86 to 94°]", "O1": "2 Sn at 2.10 Å and 2 Mn at 2.14 and 2.24 Å", "O2": "2 Sn at 2.05 and 2.06 Å and 3 Mn (1 at 2.13, 1 at 2.65 and 1 at 2.78 Å)"}, "shortest_distances_of_other_pairs_Å": {"Mn–Sn": 3.17, "Mn–Mn": 3.78, "Sn–Sn": 3.84}, "lowest_mixture_of_other_formulas": [{"formula": "Mn2SnO4", "space_group": "Imma", "share_of_atoms": 0.7, "formation_energy_eV_per_atom": -1.989, "structure_is_from": "the Materials Project"}, {"formula": "SnO2", "space_group": "P4_2/mnm", "share_of_atoms": 0.3, "formation_energy_eV_per_atom": -1.968, "structure_is_from": "the Materials Project"}], "energy_above_that_mixture_meV_per_atom": 28}, "measured": ["Measured on MnSnO3 (R-3): volume 12.02 Å³/atom (diffraction)."], "notes_on_the_results": {"notes": ["Through its 8 O, Mn shares faces with 2 Sn, edges with 4 Mn and 4 Sn, and corners with 6 Mn and 2 Sn. Through its 6 O, Sn shares faces with 2 Mn, edges with 4 Mn, and corners with 2 Mn and 6 Sn (Sn–O–Sn 137 to 138°).", "Another structure of this formula, a measured one (COD 1004021) in space group R-3, lies 26 meV per atom below the crystal. That structure has a formation energy of −1.981 eV per atom and 12.1 Å³ per atom, and is listed with 10 atoms in its primitive cell. On its own mesh of k-points, that structure's gap is 1.5 eV in r²SCAN+U (a full calculation may find another magnetic order, and a gap that differs by about 1 eV).", "Occupations of the d shells' natural orbitals, out of 1 for each spin, with U = 1.7 eV on Mn: Mn, majority 1.00 × 2, 0.99 × 3 and minority 0.08, 0.07, 0.04, 0.03 × 2.", "The band gap is indirect, from the zone-boundary point k = (0.5, 0, 0.5) to Γ. The least direct gap lies at Γ. Here k is in the reciprocal axes of the conventional cell."]}, "run_times": {"relaxation_and_ground_state": ["The learned potential PET-OMat, first guess at the structure, which DFT may not use (20 atoms): 12 s on 4 vCPUs (AMD EPYC).", "r²SCAN+U single point, 10 runs (20 atoms, spin-polarised): from 12 s (36 k-points) to 19 s (36 k-points, light settings) on 4 vCPUs (AMD EPYC), summing to 2.4 min.", "r²SCAN+U single point, 11 runs (spin-polarised): from 7 s (40 atoms, 18 k-points, light settings) to 16 s (20 atoms, 180 k-points) on 16 vCPUs, summing to 1.9 min.", "r²SCAN+U relaxation (20 atoms, 36 k-points, spin-polarised, 6 steps): 10 s on 16 vCPUs (AMD EPYC).", "r²SCAN+U single point with band energies, 3 runs (20 atoms, 180 k-points, spin-polarised): from 19 s (bands at 20 k-points) to 28 s (bands at 100 k-points) on 16 vCPUs (AMD EPYC), summing to 66 s.", "r²SCAN+U single point with band energies (20 atoms, 24 k-points, bands at 14 k-points, spin-polarised): 16 s on 4 vCPUs (AMD EPYC).", "r²SCAN+U+SOC single point with band energies (20 atoms, 24 k-points, bands at 14 k-points): 20 s on 16 vCPUs (AMD EPYC).", "Together these used 67 vCPU-minutes."]}}